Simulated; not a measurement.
{"formula": "Ag2SnSbS4", "space_group": "Pmn2_1", "property": "band gap", "method": {"name": "HSE06, without phonons or spin–orbit coupling, but for the values that name the coupling", "program": "dft", "known_error": "In our tests HSE06 closed several narrow gaps, of up to 0.3 eV, and an optical one of 0.75 eV. A zero can also be false where the real crystal has a lower symmetry."}, "notes": ["The calculation keeps the crystal's symmetry, so it could miss a gap that needs orbitals or charges to order, or atoms to pair."], "caution": "The crystal's structure or ground state is in some doubt; see the notes after the results.", "structure": {"cell": {"a": 10.796, "b": 5.54, "c": 5.574}, "sites": [["Ag", "4b", 0.2503, 0.2387, 0], ["Sn", "2a", 0, 0.259, 0.5183], ["Sb", "2a", 0, 0.742, 0.0093], ["S", "2a", 0, 0.2881, 0.0314], ["S", "2a", 0, 0.7591, 0.5586], ["S", "4b", 0.2507, 0.2517, 0.5168]], "relaxed_in": "r²SCAN+rVV10", "starting_structure": "a calculated one from the Alexandria database"}, "values": {"band_gap_eV": 0.0, "band_gap_with_spin_orbit_eV": 0.0}, "ground_state": {"method": "r²SCAN+rVV10", "program": "dft", "energy_above_hull_meV_per_atom": 93, "band_gap_eV": 0.0, "band_gap_with_spin_orbit_eV": 0.0, "magnetic_order": "none"}, "notes_on_the_results": {"notes": ["When HSE06 is made self-consistent with spin–orbit coupling, there is still no gap.", "The remaining notes are on the crystal's structure and ground state.", "The crystal's relaxation moved far from the starting structure.", "Started from a learned potential's guess instead, DFT relaxes the crystal into another form, with space group Pmn2_1 and 22.80 Å³ per atom, which is 4 meV per atom lower."]}, "run_times": {"this_property": ["HSE06 single point with band energies (16 atoms, 75 k-points, bands at 10 k-points): 83 s on 16 vCPUs (AMD EPYC).", "HSE06 single point (16 atoms, 75 k-points): 33 s on 16 vCPUs (AMD EPYC).", "r²SCAN+SOC single point with band energies (16 atoms, 90 k-points, with a search for the band edges over many further k-points): 26 s on 16 vCPUs (AMD EPYC).", "HSE06+SOC single point with band energies (16 atoms, 75 k-points, bands at 4 k-points): 11 min on 16 vCPUs (AMD EPYC).", "r²SCAN single point (16 atoms, 36 k-points): 12 s on 4 vCPUs (AMD EPYC).", "r²SCAN single point (16 atoms, 294 k-points): 18 s on 16 vCPUs (AMD EPYC).", "r²SCAN single point with band energies (16 atoms, 144 k-points, bands at 142 k-points): 26 s on 16 vCPUs (AMD EPYC).", "Together these used 3.8 vCPU-hours."]}}